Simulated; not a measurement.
{"formula": "BaMg2As2", "space_group": "P-3m1", "property": "point defect", "of": {"defect": "As vacancy"}, "method": {"name": "DD-RSH-CAM supercell at one k-point, with the atoms held where r²SCAN+rVV10 left them after a search in PBEsol, and corrected for its size", "program": "VASP 6.6.1, with our DFT code for the band gap and the permittivities, and pydefect 0.10.1 for the correction", "known_error": "Seven anion vacancies' levels were 0.2 eV from measured ones on average."}, "notes": ["Charges from +3 to +1 were calculated, in a supercell of 50 atoms whose images lie 10.9 Å apart. There, at one mean-value k-point, away from Γ, VASP relaxed six defect structures with PBEsol, and then, with r²SCAN+rVV10, the best at each charge that the defect held. A relaxation stops, often at its first step in the second functional, once it is predicted to gain under 4 meV more in the first or 8 meV in the second, and that gain is counted. One that runs out of steps may have up to 50 meV left. The size correction (after Kumagai and Oba) uses a static permittivity of 13.5 to 15.6 by axis.", "A shallow level's depth isn't the hybrid's own, since the model takes its mass and permittivity from the study in r²SCAN.", "The remaining notes are on the crystal's structure and ground state.", "The gap in r²SCAN+rVV10 is typically 20 to 30% too narrow, by our tests."], "caution": "Some of these results are doubtful; see the notes after them.", "structure": {"cell": {"a": 4.47, "c": 7.724}, "sites": [["Ba", "1a", 0, 0, 0], ["Mg", "2d", "1/3", "2/3", 0.3772], ["As", "2d", "1/3", "2/3", 0.7265]], "relaxed_in": "r²SCAN+rVV10", "starting_structure": "a calculated one from the Materials Project"}, "values": {"host_band_gap_eV": 1.83, "stable_charges": [3, 2, 1, 0], "further_charges_may_be_stable": true, "transition_levels": [{"charges": "+3/+2", "above_valence_band_eV": 0.15, "below_conduction_band_eV": 1.68}, {"charges": "+2/+1", "above_valence_band_eV": 0.59, "below_conduction_band_eV": 1.23}, {"charges": "+1/0", "above_valence_band_eV": 1.8, "below_conduction_band_eV": 0.03, "kind": "shallow donor"}]}, "ground_state": {"method": "r²SCAN+rVV10", "program": "our DFT code", "energy_above_hull_meV_per_atom": 0, "magnetic_order": "none"}, "notes_on_the_results": {"notes": ["VASP then ran DD-RSH-CAM on three of the defect's structures and on the perfect cell, with the atoms held. Those are the states that were stable in r²SCAN or might become so, and the hybrid hasn't tested any other charge. The valence-band top is the perfect cell's highest level, moved by r²SCAN's step from its k-point to the true top, and the gap of 1.8 eV is DD-RSH-CAM's by our DFT code. DD-RSH-CAM's share of exact exchange falls from 100% at short range to 13% at long range, which is the inverse of the crystal's electronic permittivity, and is half way between at 0.4 Å.", "As the Fermi level rises through the gap, the defect's charge goes from +3 to +2, then +1, then 0. (+3/+2) lies 0.15 eV above the valence-band top and 1.68 eV below the conduction-band bottom. (+2/+1) lies 0.59 eV above the valence-band top and 1.23 eV below the conduction-band bottom. (+1/0) is shallow: no supercell had that charge, and a hydrogen-like model with a calculated band mass of 0.38 free-electron masses binds it by roughly 0.026 eV. No negative state was found to be stable in the gap.", "Counting from the valence-band top, the study from r²SCAN+rVV10's energies, in HSE06's gap of 1.7 eV, has (+2/+1) at 0.43 eV; (+1/0) shallow, about 0.026 eV from the conduction-band bottom by a hydrogen-like model. That puts (+2/+1) 1.24 eV below HSE06's conduction-band bottom.", "At a charge of +3, its 4 nearest Mg (at first 2.70 Å away) move by 0.2 to 0.6 Å outwards. At a charge of +2, with one unpaired electron and 50% of the atoms' spin on three Ba, one Mg and two As, its 4 nearest Mg (at first 2.70 Å away) move by up to 0.3 Å outwards. At a charge of +1, its 4 nearest Mg (at first 2.70 Å away) move about 0.05 Å outwards.", "No run was made at a charge of 0, so a deeper state there isn't ruled out. No run was made at a negative charge, since the search stops where PBEsol shows no level of the defect's own for more electrons, so such a state isn't ruled out. That near the valence-band top, and at so high a charge, (+3/+2) may not lie in the gap at all, given the error of the correction for the cell's size. No search was made for a distortion that traps its electron on the host's atoms, and one so light is taken to stay free."]}, "run_times": {"this_property": ["Our DFT code, r²SCAN DFPT permittivity and Born charges with their ground state (5 atoms, 144 k-points, 320-point k-mesh for the density and further k-points of its own for the field's response): 47 s on 4 vCPUs (AMD EPYC).", "Our DFT code, RPA@r²SCAN dielectric matrix at one q-point with its ground state (5 atoms, 4 k-points, 1,200 empty bands, 150 eV screening cutoff): 11 s on 16 vCPUs (AMD EPYC).", "Our DFT code, DD-RSH-CAM single point (5 atoms, 144 k-points): 25 s on 16 vCPUs (AMD EPYC).", "Our DFT code, DD-RSH-CAM's screened stand-in single point with band energies (5 atoms, 144 k-points, bands at 1 k-point): 29 s on 16 vCPUs (AMD EPYC).", "Our DFT code, r²SCAN single point, 2 runs (5 atoms): 5 s (75 k-points) and 10 s (375 k-points) on 4 vCPUs (AMD EPYC).", "Our DFT code, r²SCAN single point with band energies, 4 runs (5 atoms): from 6 s (75 k-points, bands at 12 k-points) to 11 s (75 k-points, bands at 68 k-points) on 4 vCPUs (AMD EPYC), summing to 33 s.", "Our DFT code, HSE06 single point with band energies (5 atoms, 144 k-points, bands at 1 k-point): 24 s on 16 vCPUs (AMD EPYC).", "Our DFT code, r²SCAN DFPT Γ-point phonons, permittivity and Born charges with their ground state (5 atoms, 144 k-points, 320-point k-mesh for the density and further k-points of its own for the field's response): 25 s on 16 vCPUs (AMD EPYC).", "pydefect, finite-size charge corrections, 12 runs: 2 to 3 s each on 4 vCPUs, summing to 30 s.", "Its runs, timed or not, include those on the perfect crystal, and the semilocal search for the defect's structures."]}}